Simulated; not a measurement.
{"formula": "Ag3MnSc3S8", "space_group": "R-3m", "property": "altermagnetism and spin splitting", "method": {"name": "r²SCAN", "program": "dft", "known_error": "Its classing of a given order agreed with a second analysis for all 137 antiferromagnets in our tests, so it is as sure as the calculated order and structure."}, "notes": ["The remaining notes are on the crystal's structure and ground state.", "r²SCAN can choose the wrong magnetic order, or give one to a crystal that really has none."], "caution": "The crystal's structure or ground state is in some doubt; see the notes after the results.", "structure": {"cell": {"a": 7.359, "c": 19.335}, "sites": [["Ag", "9d", 0.5, 0, 0.5], ["Mn", "3a", 0, 0, 0], ["Sc", "9e", 0.5, 0, 0], ["S", "6c", 0, 0, 0.2596], ["S", "18h", 0.1547, 0.8453, 0.071]], "relaxed_in": "r²SCAN", "starting_structure": "a calculated one from the Alexandria database"}, "values": {"is_altermagnet": false, "largest_spin_moment_within_a_sphere_μB": 3.16}, "ground_state": {"method": "r²SCAN", "program": "dft", "energy_above_hull_meV_per_atom": 54, "magnetic_order": "antiferromagnetic"}, "notes_on_the_results": {"notes": ["In the calculated order, spins are parallel out to 7.36 Å, and opposed in all of the Mn–Mn pairs at 7.72 Å and in all at 10.67 Å. The real crystal's pattern can be another.", "It isn't an altermagnet, since a translation takes one spin's atoms to the other's, which makes the two spins' bands the same at every k-point. None of the orders that were searched is one.", "The remaining notes are on the crystal's structure and ground state.", "Without a U, the gap in r²SCAN of a compound with moments on an open d shell can be several times too narrow."]}}